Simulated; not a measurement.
{"formula": "CaGa4", "space_group": "C2/m", "property": "Bader charges", "method": {"name": "r²SCAN, with Bader's analysis of the density", "program": "our DFT code", "known_error": "In our tests on over 100 crystals, our DFT code's and VASP's mean charges of an element differed by 0.01 e in the median, and by about 0.3 e at most, in perchlorates, where our DFT code's match a calculation with all the electrons."}, "notes": ["Sites are numbered by element in the order of the structure's list, and are given only where an element's atoms differ by 0.05 e or more.", "A Bader charge is not an oxidation state: in a salt it's usually smaller, and in an alloy it also counts how the atoms share the space.", "Our own script averages the atoms' charges, and gives any maximum of the density on a bond between two like atoms of a non-metal or metalloid to those atoms.", "Electrons between the atoms, as in an electride, count as an atom's unless the density has a maximum there."], "structure": {"cell": {"a": 6.147, "b": 6.092, "c": 6.07, "beta": 119.13}, "sites": [["Ca", "2a", 0, 0, 0], ["Ga", "4h", 0, 0.2313, 0.5], ["Ga", "4i", 0.4049, 0, 0.7689]], "relaxed_in": "r²SCAN", "starting_structure": "a calculated one from the Materials Project"}, "values": {"mean_charges_e": {"Ca": 1.41, "Ga": -0.35}, "charges_of_unlike_sites_e": {"Ga1": -0.25, "Ga2": -0.46}, "mean_basin_volumes_Å3": {"Ca": 14.9, "Ga": 21.1}}, "ground_state": {"method": "r²SCAN", "program": "our DFT code", "energy_above_hull_meV_per_atom": 0, "magnetic_order": "none"}, "run_times": {"this_property": ["Our DFT code, r²SCAN single point with Bader charges (5 atoms, 864 k-points): 18 s on 4 vCPUs (AMD EPYC)."]}}